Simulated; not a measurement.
{"material": "amorphous SiO₂/largely crystalline HfO₂ with an oxide layer of 75% Sr and 25% Sc", "family": "dipole layers between amorphous silica and largely crystalline hafnia", "design": {"dopant": "Sc", "codopant": "Sr", "share": 75}, "added_cations_1e14_per_cm2": {"Sc": 1.81, "Sr": 5.44}, "method": "Learned potentials made this structure. NEP89 quenched the two films, and PET-MAD relaxed them, and then, with every mass set to 25 u, melted the middle of the stack at 5000 K, held it at 3200 K for 4.5 ps, cooled it to 1400 K in 9 ps and then to 100 K, and relaxed it. r²SCAN at 500 eV (PAW, Γ point, dipole correction) then relaxed it for up to 12 steps, towards 0.12 eV/Å. Atoms tagged 0 stayed where the potentials put them, and those tagged 2 moved as one body. The undoped stacks' and crystalline oxides' values were calculated beforehand in the DFT code, with the same PAW files. A threshold shift is the vacuum step of a blank, which is the same stack with a layer of HfO₂, less this stack's.", "check_against_measurements": "This method missed its check: for six elements, differences between mean shifts were 0.32 V off, where 0.25 was allowed and predicting no change gives 0.44. That supports a large change's direction, and not its size. The other quantities are unchecked. Measured with Sc alone, in other stacks: −0.05 V for a whole film of its oxide, with fixed charge taken out (Adachi et al., ECS Transactions 11(4), 157, 2007). Measured with Sr alone, in other stacks: the most negative of five caps of unknown dose (Kirsch et al., Applied Physics Letters, 2008), whose shifts were 0.25 to 0.6 V in size (Sivasubramani et al., VLSI Symposium 2007).", "limits": "There is no silicon channel, gate metal or fixed charge, and the layer was put at the interface by hand. The potentials have no explicit long-range electrostatics. PET-MAD's energies favour large dipoles more than r²SCAN's do, so it probably exaggerates differences between layers. The slab's free faces can set its gap. The melt's height is fixed by an assumed volume for each oxide, which the added thickness mostly repeats.", "note": "This is one small glass. Its step scatters from glass to glass by 0.6 to 1.2 V, depending on the layer, so only the mean of many is a prediction. A state's shares are as the DFT code divides it among the atoms, and another division would give other shares.", "zero_of_the_shifts": "The blank only adds HfO₂ to HfO₂, which should shift nothing, yet its vacuum step lies 0.26 ± 0.05 V from that of the stack with no layer, for an unknown cause. So the zero of these shifts is unsure by about that much, and those from the blank were mostly more negative than the measured ones.", "threshold_shift_of_all_cells_V": {"mean": -0.955, "standard_error": 0.077, "cells": 127, "mean_from_the_stack_with_no_layer": -0.691}, "r2SCAN": {"vacuum_step_hafnia_less_silica_eV": -0.604, "slab_gap_eV": 4.319, "highest_filled_state_shares": {"O": 0.95, "Si": 0.0, "Hf": 0.05, "Sr": 0.0, "Sc": 0.0}, "lowest_empty_state_shares": {"O": 0.43, "Si": 0.01, "Hf": 0.33, "Sr": 0.03, "Sc": 0.2}, "threshold_shift_V": -0.811, "largest_force_left_eV_per_angstrom": 0.061, "dopants": {"Sc": {"effective_coordination_number": 5.15, "oxygen_bond_angstrom": 2.127, "share_of_its_oxygens_on_Si": 0.5, "share_of_its_oxygens_on_Hf": 0.6}, "Sr": {"effective_coordination_number": 5.33, "oxygen_bond_angstrom": 2.504, "share_of_its_oxygens_on_Si": 0.63, "share_of_its_oxygens_on_Hf": 0.48}}, "Si_O_Si_bridges": 41, "oxygens_on_one_Si": 14, "O_O_bonds": 0}, "structure_from_the_learned_potentials": {"cell_angstrom": [10.5, 10.5, 29.0], "elements": "O O O O O Si Si O Si Si Si O Si Si O O O Si O Si Si O O Si Si Si O O O O O Si O O O O O O O O Si O O O Si O O O O O O O O Si O O O Si Si O Si Si Si O Si O Si O O O O O Hf O O O Hf O Hf O O O O O O O Hf O O O Hf Hf O O O O Hf O O O O O O Hf Hf O Hf O Hf O O Hf O O Hf Hf O O Hf O Hf O Hf O Hf O Hf O O Hf O Hf O O Hf O O O O O O O Hf Hf O O O Sr O O Sr Sr O Sc Sr O O Sr Sc O Sr", "tags": "10101100000011110010110100110001001100111010000101011100101101001011011021122222121211221221222121211111111222211122211221121112221212122121121111111111111111111", "positions_angstrom": [[0.109, 9.424, 12.505], [6.463, 9.793, 5.421], [6.911, 6.399, 10.251], [7.145, 3.904, 5.802], [7.46, 3.395, 14.644], [9.238, 0.833, 9.153], [5.062, 9.721, 6.259], [4.737, 3.018, 6.345], [2.286, 0.317, 6.338], [1.471, 7.931, 7.608], [6.609, 5.971, 8.694], [3.157, 4.156, 8.075], [1.753, 7.041, 10.515], [0.838, 3.995, 14.601], [1.227, 7.846, 9.226], [2.055, 0.878, 13.413], [5.326, 6.929, 8.32], [5.747, 4.28, 6.536], [0.599, 6.559, 11.58], [3.699, 2.698, 7.535], [9.271, 9.755, 11.667], [5.074, 3.076, 11.239], [3.79, 0.089, 5.702], [7.454, 2.431, 15.92], [8.681, 3.822, 6.37], [6.807, 9.943, 8.688], [9.626, 10.075, 10.087], [5.59, 7.796, 12.009], [4.597, 8.189, 6.149], [6.177, 4.528, 8.087], [0.676, 4.201, 8.714], [4.082, 2.196, 10.357], [8.748, 3.639, 7.99], [8.982, 10.395, 5.482], [0.54, 4.257, 12.931], [2.966, 7.918, 11.108], [1.889, 9.407, 7.05], [8.011, 6.479, 7.973], [9.712, 2.195, 9.894], [7.588, 0.82, 9.092], [2.168, 4.244, 9.325], [4.516, 2.015, 8.754], [5.921, 2.397, 16.544], [9.978, 0.842, 7.698], [9.97, 1.032, 6.082], [5.452, 10.163, 7.798], [8.366, 7.775, 5.659], [2.597, 3.034, 10.335], [2.732, 6.909, 7.355], [3.793, 9.389, 13.097], [0.962, 0.732, 5.474], [3.625, 6.745, 13.354], [3.71, 0.803, 11.162], [3.998, 7.942, 12.364], [9.45, 2.54, 5.723], [2.49, 1.681, 7.212], [8.203, 8.472, 11.66], [7.912, 9.303, 6.0], [6.837, 7.882, 10.985], [6.428, 9.049, 9.938], [9.066, 6.73, 6.714], [10.057, 5.294, 12.031], [4.341, 6.862, 7.01], [4.889, 5.607, 6.105], [3.517, 0.507, 12.792], [9.337, 5.275, 6.032], [9.74, 3.698, 9.303], [4.616, 1.347, 13.614], [0.046, 7.358, 7.044], [2.456, 5.591, 10.168], [9.492, 4.612, 10.635], [7.828, 9.237, 7.634], [9.566, 9.363, 22.039], [0.192, 5.298, 15.405], [8.477, 2.845, 17.172], [0.179, 0.614, 21.76], [6.898, 7.613, 23.13], [5.746, 2.363, 23.569], [4.307, 2.362, 22.05], [2.938, 9.355, 23.512], [9.96, 7.959, 17.872], [0.494, 5.864, 23.575], [0.219, 4.148, 18.056], [5.747, 5.867, 23.569], [6.508, 7.327, 19.004], [9.672, 0.383, 17.701], [6.898, 4.114, 23.135], [2.937, 5.858, 23.523], [1.64, 2.338, 19.142], [0.18, 4.112, 21.763], [9.563, 2.364, 22.042], [0.708, 9.45, 17.122], [2.901, 0.612, 21.564], [5.427, 4.112, 21.754], [2.938, 2.354, 23.528], [1.723, 6.068, 18.817], [9.565, 5.864, 22.038], [4.053, 2.364, 19.961], [0.494, 2.361, 23.579], [9.284, 2.363, 19.785], [6.574, 0.896, 19.104], [4.298, 0.655, 17.951], [8.79, 0.594, 12.466], [5.475, 2.468, 18.497], [0.26, 6.119, 17.294], [6.614, 4.183, 18.836], [7.97, 9.62, 16.158], [5.428, 7.61, 21.744], [4.309, 5.86, 22.049], [2.904, 7.6, 21.564], [8.185, 2.367, 23.507], [8.487, 7.581, 19.269], [4.176, 9.391, 19.937], [1.479, 7.71, 16.339], [1.646, 7.609, 23.149], [1.645, 4.108, 23.155], [8.154, 4.113, 21.55], [5.912, 9.358, 16.359], [5.38, 5.807, 18.228], [8.154, 0.618, 21.55], [6.895, 0.614, 23.133], [9.365, 5.857, 19.949], [2.763, 0.645, 19.237], [8.185, 9.364, 23.5], [2.542, 4.137, 19.397], [1.76, 0.728, 17.172], [5.59, 9.388, 18.316], [2.902, 4.101, 21.571], [0.495, 9.361, 23.576], [4.311, 9.36, 22.041], [7.807, 0.936, 15.343], [1.647, 0.61, 23.151], [8.304, 8.063, 15.142], [0.182, 7.614, 21.755], [8.714, 4.189, 18.906], [5.747, 9.363, 23.563], [8.186, 5.867, 23.502], [9.349, 9.312, 20.027], [8.156, 7.611, 21.548], [4.184, 7.739, 17.969], [3.953, 4.028, 17.995], [5.425, 0.614, 21.748], [8.512, 0.518, 19.382], [2.87, 7.664, 19.463], [8.976, 5.89, 12.995], [1.746, 9.316, 19.003], [7.666, 9.355, 18.199], [4.064, 7.702, 15.548], [10.344, 9.904, 15.324], [0.256, 2.554, 15.177], [3.338, 4.446, 12.547], [3.51, 1.936, 15.671], [4.019, 5.85, 19.922], [0.173, 2.17, 17.352], [10.481, 7.644, 14.071], [2.44, 3.942, 14.712], [5.569, 5.981, 16.349], [7.713, 5.722, 15.16], [0.089, 0.622, 13.778], [8.689, 5.804, 17.558], [6.802, 2.012, 12.762]]}, "structure_after_r2SCAN": {"cell_angstrom": [10.5, 10.5, 29.0], "elements": "O O O O O Si Si O Si Si Si O Si Si O O O Si O Si Si O O Si Si Si O O O O O Si O O O O O O O O Si O O O Si O O O O O O O O Si O O O Si Si O Si Si Si O Si O Si O O O O O Hf O O O Hf O Hf O O O O O O O Hf O O O Hf Hf O O O O Hf O O O O O O Hf Hf O Hf O Hf O O Hf O O Hf Hf O O Hf O Hf O Hf O Hf O Hf O O Hf O Hf O O Hf O O O O O O O Hf Hf O O O Sr O O Sr Sr O Sc Sr O O Sr Sc O Sr", "tags": "10101100000011110010110100110001001100111010000101011100101101001011011021122222121211221221222121211111111222211122211221121112221212122121121111111111111111111", "positions_angstrom": [[0.156, 9.401, 12.376], [6.463, 9.793, 5.421], [6.896, 6.376, 10.252], [7.145, 3.904, 5.802], [7.309, 3.395, 14.435], [9.233, 0.838, 9.14], [5.062, 9.721, 6.259], [4.737, 3.018, 6.345], [2.286, 0.317, 6.338], [1.471, 7.931, 7.608], [6.609, 5.971, 8.694], [3.157, 4.156, 8.075], [1.757, 7.03, 10.485], [0.716, 3.956, 14.431], [1.203, 7.837, 9.211], [2.022, 0.84, 13.335], [5.326, 6.929, 8.32], [5.747, 4.28, 6.536], [0.578, 6.556, 11.523], [3.699, 2.698, 7.535], [9.308, 9.712, 11.566], [5.041, 3.038, 11.212], [3.79, 0.089, 5.702], [7.297, 2.413, 15.697], [8.681, 3.822, 6.37], [6.807, 9.943, 8.688], [9.631, 10.033, 9.989], [5.615, 7.819, 11.994], [4.597, 8.189, 6.149], [6.177, 4.528, 8.087], [0.676, 4.201, 8.714], [4.047, 2.162, 10.336], [8.748, 3.639, 7.99], [8.982, 10.395, 5.482], [0.438, 4.206, 12.773], [3.003, 7.923, 10.981], [1.889, 9.407, 7.05], [8.011, 6.479, 7.973], [9.723, 2.191, 9.886], [7.58, 0.829, 9.088], [2.165, 4.23, 9.321], [4.516, 2.015, 8.754], [5.767, 2.366, 16.309], [9.978, 0.842, 7.698], [9.97, 1.032, 6.082], [5.452, 10.163, 7.798], [8.366, 7.775, 5.659], [2.569, 3.002, 10.314], [2.732, 6.909, 7.355], [3.742, 9.341, 13.018], [0.962, 0.732, 5.474], [3.604, 6.69, 13.187], [3.673, 0.747, 11.085], [4.003, 7.92, 12.256], [9.45, 2.54, 5.723], [2.49, 1.681, 7.212], [8.252, 8.428, 11.599], [7.912, 9.303, 6.0], [6.861, 7.864, 10.969], [6.444, 9.04, 9.932], [9.066, 6.73, 6.714], [9.998, 5.302, 11.93], [4.341, 6.862, 7.01], [4.889, 5.607, 6.105], [3.475, 0.456, 12.714], [9.337, 5.275, 6.032], [9.738, 3.69, 9.281], [4.567, 1.305, 13.522], [0.046, 7.358, 7.044], [2.457, 5.574, 10.162], [9.419, 4.654, 10.538], [7.828, 9.237, 7.634], [9.391, 9.314, 21.77], [0.064, 5.256, 15.21], [8.316, 2.792, 16.948], [0.004, 0.564, 21.49], [6.722, 7.563, 22.861], [5.571, 2.314, 23.3], [4.131, 2.312, 21.781], [2.763, 9.305, 23.243], [9.759, 7.912, 17.603], [0.319, 5.814, 23.306], [0.046, 4.101, 17.834], [5.571, 5.817, 23.3], [6.344, 7.245, 18.743], [9.486, 0.329, 17.462], [6.723, 4.064, 22.866], [2.762, 5.808, 23.254], [1.462, 2.29, 18.915], [0.004, 4.062, 21.494], [9.388, 2.314, 21.773], [0.532, 9.399, 16.934], [2.726, 0.562, 21.295], [5.251, 4.062, 21.484], [2.762, 2.304, 23.259], [1.562, 6.022, 18.574], [9.39, 5.814, 21.769], [3.876, 2.319, 19.698], [0.319, 2.311, 23.31], [9.118, 2.308, 19.515], [6.393, 0.862, 18.853], [4.12, 0.612, 17.7], [8.803, 0.549, 12.343], [5.31, 2.434, 18.254], [0.081, 6.064, 17.092], [6.438, 4.14, 18.584], [7.799, 9.61, 15.927], [5.252, 7.56, 21.475], [4.134, 5.81, 21.78], [2.729, 7.55, 21.294], [8.01, 2.318, 23.238], [8.298, 7.537, 19.02], [4.005, 9.35, 19.675], [1.325, 7.684, 16.14], [1.471, 7.559, 22.88], [1.469, 4.059, 22.886], [7.979, 4.064, 21.281], [5.733, 9.348, 16.11], [5.201, 5.757, 17.966], [7.979, 0.568, 21.281], [6.72, 0.564, 22.864], [9.212, 5.821, 19.678], [2.593, 0.6, 19.0], [8.01, 9.314, 23.231], [2.376, 4.087, 19.142], [1.582, 0.678, 16.968], [5.407, 9.365, 18.056], [2.726, 4.052, 21.302], [0.32, 9.312, 23.307], [4.136, 9.31, 21.772], [7.643, 0.925, 15.093], [1.471, 0.56, 22.882], [8.113, 8.068, 14.902], [0.007, 7.564, 21.486], [8.527, 4.146, 18.679], [5.571, 9.314, 23.294], [8.011, 5.818, 23.233], [9.177, 9.266, 19.757], [7.981, 7.562, 21.278], [4.027, 7.698, 17.729], [3.779, 3.961, 17.73], [5.249, 0.564, 21.479], [8.321, 0.468, 19.139], [2.703, 7.615, 19.209], [8.895, 5.901, 12.86], [1.569, 9.264, 18.788], [7.468, 9.307, 17.964], [3.873, 7.703, 15.352], [10.174, 9.875, 15.133], [0.124, 2.512, 14.98], [3.372, 4.393, 12.522], [3.354, 1.901, 15.52], [3.848, 5.794, 19.652], [0.001, 2.124, 17.168], [10.333, 7.641, 13.94], [2.312, 3.913, 14.583], [5.368, 5.938, 16.084], [7.522, 5.724, 14.938], [0.033, 0.624, 13.656], [8.508, 5.74, 17.31], [6.759, 1.898, 12.642]]}, "run_times": ["melt and quench of 2 cells with the learned potential PET-MAD, 64 runs (161 atoms): 1,983 to 5,101 s each on 4 vCPUs (AMD EPYC, Intel Xeon).", "r²SCAN relaxation, 127 runs (161 atoms): 94 to 748 s each on 16 vCPUs (AMD EPYC, Intel Xeon).", "HSE06 single point, 4 runs (161 atoms): 388 to 964 s each on 16 vCPUs (AMD EPYC, Intel Xeon)."]}